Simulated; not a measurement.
{"formula": "KBaCrO4", "space_group": "Pnma", "property": "magnetic ground state among collinear orders", "method": {"name": "r²SCAN+U (U = 1 eV on Cr)", "program": "dft", "known_error": "On oxides and halides with a U in our tests, it told rightly whether a magnet has a net moment or is an antiferromagnet in 158 of 184, missed measured ordered moments by 0.3 μB on average, and gave an order to 10 of 11 that really have none. Its competing phases and elements may have used any of our builds. Put on one zero, their energies agreed within 0.13 meV per atom in nine of ten, but about one magnetic run in fifty ended in another state."}, "notes": ["The moments are spins alone, and a site's is that within a sphere whose radius is about 0.4 of its atom's shortest bond."], "caution": "Some of these results are doubtful; see the notes after them.", "structure": {"cell": {"a": 7.755, "b": 5.822, "c": 10.368}, "sites": [["K", "4c", 0.1597, 0.25, 0.0807], ["Ba", "4c", 0.4894, 0.25, 0.8066], ["Cr", "4c", 0.2321, 0.25, 0.4189], ["O", "4c", 0.0138, 0.25, 0.4238], ["O", "4c", 0.3011, 0.25, 0.5751], ["O", "8d", 0.1946, 0.5134, 0.8407]], "relaxed_in": "r²SCAN+U (U = 1 eV on Cr)", "starting_structure": "a guess, made by putting other elements into another crystal's structure, and relaxing or resizing it with learned potentials"}, "values": {"magnetic_order": "ferromagnetic", "kind_of_order_is_decided_in_this_method": false, "net_moment_μB_per_formula_unit": 1.0, "magnetisation_T": 0.1, "site_moments_μB": {"Cr": 0.77}, "list_of_orders": [{"order": "spins opposed in half of the Cr–Cr pairs at 4.93 Å, all at 5.23 Å and all at 5.82 Å", "energy_meV_per_magnetic_atom": 0.0}, {"order": "parallel spins", "energy_meV_per_magnetic_atom": 0}, {"order": "spins opposed in half of the Cr–Cr pairs at 4.93 Å, half at 5.23 Å and all at 5.82 Å", "energy_meV_per_magnetic_atom": 0.2}, {"order": "spins opposed in half of the Cr–Cr pairs at 4.93 Å, none at 5.23 Å and all at 5.82 Å", "energy_meV_per_magnetic_atom": 0.4}, {"order": "spins opposed in all of the Cr–Cr pairs at 4.93 Å, half at 5.23 Å and none at 5.82 Å", "energy_meV_per_magnetic_atom": 0.6}]}, "ground_state": {"method": "r²SCAN+U", "program": "dft", "energy_above_hull_meV_per_atom": 0}, "notes_on_the_results": {"notes": ["By their coarse meshes of k-points, the list's energies can be several meV off.", "The lowest orders that were compared lie within 1 meV per magnetic atom of each other, so in this method the crystal would order only below about 10 K, if at all, unless other pairs of spins couple more strongly.", "The magnetic order is undecided, since the lowest states are too close to rank with confidence. One of them has opposed spins and no net moment, and the values are for another.", "This is the lowest state found from 16 collinear starts. The list's distances and energies, per Cr, are from rougher runs with fewer k-points, on the structure relaxed from parallel spins. With the full k-points, and relaxed only where that promised a gain, the best other state lies within 0.1 meV per Cr of it. The gap depends on the order: in r²SCAN+U and on the same k-points, another state, with opposed spins and no net moment, has a gap that is 0.30 eV wider. The list leaves out further states, from +0.5 up.", "The electrons with a U may settle in several states, and this is the lowest that a search found in this cell. A run that starts from free atoms' orbitals, with high parallel spins, ends instead in another insulating state. That lies 3 meV per atom above the lowest state that a search of the orbitals finds, with both on a starting guess that a learned potential had relaxed and DFT hadn't.", "In our tests on oxides of tetravalent or pentavalent Cr, so narrow a gap in r²SCAN with a U was typically a quarter of HSE06's. So it may be several times too narrow, though the only one that we could set against measurement was too wide."]}}